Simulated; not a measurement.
{"formula": "C12H10MgO5S", "space_group": "C2/c", "property": "orbital make-up of the electronic states", "method": {"name": "r²SCAN+rVV10, with Löwdin's projections of the states", "program": "our DFT code", "known_error": "In our tests on 61 crystals, our DFT code and VASP agreed within 0.05 eV on a centre and 1 point on a share nine times in ten, but another choice of orbitals often changes a share by 10 to 60% of itself, and typically moves a centre by 0.1 eV, or by 0.3 for an early metal's d and 0.7 for a metal's p."}, "notes": ["Our DFT code projects the states on free atoms' orbitals, made orthogonal by Löwdin's method, and our own script averages over energy, so counts and shares are approximate.", "A shell's centre is the mean energy of the middle 80% of its filled states, over all its element's atoms, and its marks are the means around their 10% and 90% points. Its count includes its share of the bonds, so a formally empty shell has one too.", "Energies are from the valence-band top, and states are counted down to −12 eV. A shell may have gaps between its marks, so its centre is a mean and needn't be a level. Weight in a distant band can pull a mark far out, and the centre too.", "The shares of the highest filled and the lowest empty state are means over any states that are degenerate with them. Those within 0.3 eV can differ, since a flatter band nearby can outweigh that state.", "The rest of the states lies in shells that aren't named, such as most elements' outer s, or in no orbital, as between the atoms. Most metals' empty p shells aren't projected on, so their neighbours' counts and shares take in part of that weight.", "The remaining notes are on the crystal's structure and ground state.", "The gap in r²SCAN+rVV10 is typically 20 to 30% too narrow, by our tests."], "caution": "Some of these results are doubtful; see the notes after them.", "values": {"filled_shells": {"H 1s": {"electrons_per_atom": 0.6, "centre_eV": -6.33, "lower_mark_eV": -10.1, "upper_mark_eV": -3.5}, "C 2p": {"electrons_per_atom": 2.8, "centre_eV": -4.91, "lower_mark_eV": -9.8, "upper_mark_eV": -1.0}, "O 2p": {"electrons_per_atom": 5.0, "centre_eV": -4.23, "lower_mark_eV": -8.1, "upper_mark_eV": -1.7}, "S 3p": {"electrons_per_atom": 1.7, "centre_eV": -7.62, "lower_mark_eV": -10.6, "upper_mark_eV": -4.6}}, "shares_within_0.3_eV_of_the_valence_band_top_percent": {"C 2p": 71, "O 2p": 27, "the rest": 1}, "shares_within_0.3_eV_of_the_conduction_band_bottom_percent": {"C 2p": 74, "O 2p": 9, "S 3p": 6, "H 1s": 1, "the rest": 11}, "shares_of_the_highest_filled_state_percent": {"C 2p": 71, "O 2p": 28, "the rest": 1}, "shares_of_the_lowest_empty_state_percent": {"C 2p": 74, "O 2p": 9, "S 3p": 6, "H 1s": 1, "the rest": 11}}, "structure": {"cell": {"a": 12.557, "b": 18.567, "c": 5.943, "beta": 113.77}, "sites": [["Mg", "4e", 0, 0.0246, 0.25], ["H", "8f", 0.0173, 0.1642, 0.1398], ["H", "8f", 0.0685, 0.3651, 0.4327], ["H", "8f", 0.1364, 0.1075, 0.7157], ["H", "8f", 0.1946, 0.3123, 0.1996], ["H", "8f", 0.2361, 0.4464, 0.5176], ["C", "8f", 0.1206, 0.335, 0.8118], ["C", "8f", 0.1325, 0.3721, 0.6192], ["C", "8f", 0.1893, 0.0739, 0.0919], ["C", "8f", 0.2024, 0.1124, 0.9011], ["C", "8f", 0.2033, 0.3427, 0.0522], ["C", "8f", 0.2264, 0.4174, 0.6665], ["O", "4e", 0, 0.1319, 0.25], ["O", "8f", 0.0213, 0.2396, 0.9747], ["O", "8f", 0.0985, 0.0308, 0.0469], ["S", "4e", 0, 0.721, 0.25]], "relaxed_in": "r²SCAN+rVV10", "starting_structure": "a measured one from the Crystallography Open Database"}, "ground_state": {"method": "r²SCAN+rVV10", "program": "our DFT code", "energy_above_hull_meV_per_atom": 212, "magnetic_order": "none"}, "notes_on_the_results": {"notes": ["What a shell has below the lowest energy that is counted, as in the 2s bands of N, O and F, is left out, so its count can be short. That limit may run through a band here, so the marks and centres of H 1s and S 3p may depend on it."]}, "run_times": {"this_property": ["Our DFT code, r²SCAN+rVV10 single point with density of states (58 atoms, 45 k-points, 360-point k-mesh for the density of states): 2.2 min on 16 vCPUs (AMD EPYC)."]}}